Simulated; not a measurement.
{"title": "Later ligand exchange, on amorphous SiO₂ with 4.1 OH per nm²: first GaEt₃ binds at O–H and loses Et as C₂H₆; then the grafted group loses Et as C₂H₆ to another O–H; and in this step the grafted group loses Et as C₂H₆ to another O–H", "sort": "later ligand exchange", "process": "Steps of this sort occur in a precursor's half-cycle of atomic layer deposition. These molecules and this surface are one of many combinations that were calculated for comparison, and need not be a working process.", "equation": "O–H* + (O)₂GaEt* → (O)₃Ga* + C₂H₆", "notation": "A star marks what is bound to the surface. The atoms before a grafted atom count the surface's hydrogens that its ligands have taken, and it may be bonded to more. Et is ethyl.", "surface": "amorphous SiO₂ with 4.1 OH per nm², carrying the product of O–H* + GaEt₃ → O–GaEt₂* + C₂H₆, and then of O–H* + O–GaEt₂* → (O)₂GaEt* + C₂H₆. Its Ga atom is bonded to two O of the face's own", "molecules": ["GaEt₃, triethylgallium (TEGa)", "C₂H₆, ethane"], "series": [{"series": "on several surfaces: first GaEt₃ binds at X–H and loses Et as C₂H₆; then the grafted group loses Et as C₂H₆ to another X–H; and in this step the grafted group loses Et as C₂H₆ to another X–H", "what_changes": "the surface", "here": "amorphous SiO₂ with 4.1 OH per nm²"}, {"series": "on amorphous SiO₂ with 4.1 OH per nm²: first MEt₃ binds at O–H and loses Et as C₂H₆; then the grafted group loses Et as C₂H₆ to another O–H; and in this step the grafted group loses Et as C₂H₆ to another O–H", "what_changes": "the central atom M", "here": "Ga"}, {"series": "on amorphous SiO₂ with 4.1 OH per nm²: first GaL₃ binds at O–H and loses L as HL; then the grafted group loses L as HL to another O–H; and in this step the grafted group loses L as HL to another O–H", "what_changes": "the ligand L", "here": "Et"}, {"series": "on amorphous SiO₂ with 4.1 OH per nm²: GaEt₃ loses one Et after another, the first as it arrives from the gas", "what_changes": "the number of ligands already lost", "here": 2}], "method": {"slab": "The slab was cut from a glass that the learned potential PET-MAD-S 1.6 quenched from the melt, and that r²SCAN+rVV10 relaxed to zero stress. Its lower part is held, and the cut bonds there are capped with H or OH. That potential chose which silanols to condense, and annealed the top, and r²SCAN+rVV10 then chose among several forms. This is one patch of 1.5 nm² of one glass, whose sites differ from each other and from other patches'. It has strained small rings, and hollows about 5 Å deep. The first exchange was kept to silanols with another Si's within 3.2 Å, so that a second is in reach. For this record DFT relaxed all but the 34 held atoms of the slab's 107 (GaSi₂₉C₂H₁₅O₆₀), in a periodic cell of 12.05 by 12.04 Å at 91° (1.45 nm²) that is 27.5 Å high.", "dft": "Plane-wave PAW DFT in our DFT code, with a cutoff of 540 eV (around which the plane waves fade out), the Γ point alone, Gaussian smearing of 0.01 eV and a dipole correction. Each gas is one molecule in a box, at the same cutoff. Structures were converged on r²SCAN+rVV10's own forces, to 0.03 eV/Å unless a doubt says otherwise, by our optimiser, in which a learned potential only chooses the next point. Each energy is then a single point with a search for lower electronic states, magnetic ones included. The values in HSE06-D3(BJ), rev-vdW-DF2, RPBE and ωB97M-V are such single points on r²SCAN+rVV10's structures, and not those methods' own minima or saddles. RPBE has no dispersion term, so can put a state that dispersion binds, as it does a large adsorbed molecule, far too high.", "search": "Paths were searched with the potential PET-MAD (PET-MAD-S 1.6, learned from r²SCAN without spin), with D3(BJ) added. From 2 choices of reacting atoms it relaxed 224 poses with the bonds half made, tried to climb from 32 of them to saddles, and drove the bonds from 20 other starts, and found 52 paths, repeats included. A second learned potential made 179 further searches for saddles. The path that is given began as the second potential's proposal. 5 of the lowest paths were then tried in DFT. The record gives one that runs downhill from the gas if there is one, and otherwise the lowest, preferring those without side reactions. Each saddle has a negative curvature in DFT, and was followed down on both sides. A lower path, or another reaction altogether, may exist.", "clusters": "A value “on a cluster” is the slab's in ωB97M-V, plus the named method's less ωB97M-V's on C2H11GaO3Si, which is cut from each structure around the reacting atoms, with H on its 5 cut bonds. A gas is its own cluster. Those runs are our DFT code's, all-electron and scalar-relativistic, with the functionals in x2c-TZVPPall with added diffuse functions, and with no counterpoise correction. CCSD(T) is on restricted Hartree–Fock orbitals, with a frozen core and frozen natural orbitals, in x2c-TZVPPall, and MP2 adds the step to x2c-QZVPPall with diffuse functions, without extrapolating. Whatever the cluster leaves out, such as most of a molecule's binding by dispersion, stays the hybrid's. As a test of the cut, the change from r²SCAN+rVV10 to ωB97M-V in the barrier differs by 0.02 eV between cluster and slab, or 1% of that value.", "zero_point_terms": "They are harmonic, from the vibrations of 13 atoms at and around the reacting bonds, with all the others held. Each is for r²SCAN+rVV10's own states, and needn't suit a method whose value is between others.", "warnings": "The optimiser's points go through the program's interface for dynamics, which can warn of a trajectory's energy whenever the search jumps to an unrelated structure. A real change of electronic state at a given structure shows against its single point, and is then listed as a doubt."}, "known_errors": ["This sort of step missed our check against measurements. Against 4 measured apparent activation energies, of silanes with silica's OH and of water with Al–CH₃, with zero-point terms added, r²SCAN+rVV10 was off by 0.27 eV on average (31% of their mean size), and too low in 2. On the same structures the error was 0.26 eV (30%) in HSE06-D3(BJ), 0.28 eV (33%) in rev-vdW-DF2, 0.48 eV (56%) in RPBE. Of 5 differences over 0.3 eV between those cases, r²SCAN+rVV10 had the right sign in 3, and was off by 0.45 eV (55%) on average. One reference was measured in supercritical CO₂, and one is our slope through two measured rates. No barrier of a metal precursor, or on a nitride, was checked. As a rough test of energies, one molecule's ligand exchanges in r²SCAN+rVV10 released this share of a whole cycle's measured heat, which includes the film's condensation: 72% for Al₂O₃.", "In 97 random steps of this kind, searched with one potential, a second search with twice the tries found a path more than 0.1 eV lower, or one with no barrier, in 16, where barriers averaged 0.9 eV. Three slower ones hadn't ended, and neither search can find a mechanism that wasn't among its routes.", "On our structures, mostly of non-metals, VASP's single points repeated 133 of r²SCAN+rVV10's barriers to 0.008 eV on average (1% of their mean size), and 159 reaction energies to 0.012 eV (1%). A finer k-mesh moved such values by under 0.01 eV on average (under 1%), and by 0.17 eV at most.", "Energies are electronic ones, extrapolated to no smearing, with no zero-point, thermal or entropy terms and no spin–orbit coupling. They hold for this slab and coverage, and the slab's size wasn't varied for this case."], "doubts": ["Some of these results are doubtful; see the notes after them."], "reacting_bonds": {"site_and_mechanism": "at an OH bonded to one Si, with that group's own hydrogen", "bonds_to_form": ["H99–C102", "Ga100–O98"], "bonds_to_break": ["O98–H99", "Ga100–C102"]}, "outcome": "One saddle was found on the path.", "values": [{"quantity": "barrier", "definition": "The energy of the saddle less that of the surface before the step. The path itself starts 0.23 eV above the latter, and no barrier between those two was calculated.", "eV": {"r²SCAN+rVV10": 1.8, "CCSD(T) on a cluster": 2.04, "HSE06-D3(BJ)": 1.94, "rev-vdW-DF2": 1.86, "RPBE": 1.91, "ωB97M-V": 2.02}, "agreement": "The slab's 4 methods with dispersion span 0.22 eV, or 12% of r²SCAN+rVV10's value.", "zero_point_term_to_add_eV": {"r²SCAN+rVV10": -0.14}}, {"quantity": "reverse barrier", "definition": "The energy of the saddle less that of the path's end.", "eV": {"r²SCAN+rVV10": 1.19, "CCSD(T) on a cluster": 1.37, "HSE06-D3(BJ)": 1.18, "rev-vdW-DF2": 1.13, "RPBE": 1.18, "ωB97M-V": 1.32}, "agreement": "The slab's 4 methods with dispersion span 0.19 eV, or 16% of r²SCAN+rVV10's value.", "zero_point_term_to_add_eV": {"r²SCAN+rVV10": -0.14}}, {"quantity": "reaction energy", "definition": "The energy of the products apart less that of the surface before the step. It's negative where the step releases energy. The surface after was relaxed from this path's end, and may not be in its lowest form.", "eV": {"r²SCAN+rVV10": 1.02, "CCSD(T) on a cluster": 1.01, "HSE06-D3(BJ)": 1.12, "rev-vdW-DF2": 1.01, "RPBE": 0.71, "ωB97M-V": 1.06}, "agreement": "The slab's 4 methods with dispersion agree on the sign, and span 0.11 eV, or 11% of r²SCAN+rVV10's value. RPBE, without dispersion, has the same sign as r²SCAN+rVV10.", "zero_point_term_to_add_eV": {"r²SCAN+rVV10": -0.04}}, {"quantity": "reaction energy before anything leaves", "definition": "The energy of the path's end less that of the surface before the step.", "eV": {"r²SCAN+rVV10": 0.62, "CCSD(T) on a cluster": 0.67, "HSE06-D3(BJ)": 0.76, "rev-vdW-DF2": 0.73, "RPBE": 0.74, "ωB97M-V": 0.7}, "agreement": "The slab's 4 methods with dispersion agree on the sign, and span 0.14 eV, or 23% of r²SCAN+rVV10's value. RPBE, without dispersion, has the same sign as r²SCAN+rVV10.", "zero_point_term_to_add_eV": {"r²SCAN+rVV10": 0.0}}, {"quantity": "desorption energy of what leaves", "definition": "The energy of the products apart less that of the path's end. It includes the surface's relaxation afterwards, and no barrier to it was searched for.", "eV": {"r²SCAN+rVV10": 0.4, "CCSD(T) on a cluster": 0.34, "HSE06-D3(BJ)": 0.36, "rev-vdW-DF2": 0.28, "RPBE": -0.02, "ωB97M-V": 0.36}, "agreement": "The slab's 4 methods with dispersion agree on the sign, and span 0.12 eV, or 30% of r²SCAN+rVV10's value.", "zero_point_term_to_add_eV": {"r²SCAN+rVV10": -0.04}}], "rate_constants": {"about": "log₁₀ of rates in s⁻¹ over one saddle at one site, by harmonic transition-state theory. Each takes its method's energies, and r²SCAN+rVV10's quantum vibrations of the atoms that the zero-point terms cover, with those under 50 cm⁻¹ raised to that. The spread is that of the methods with dispersion. It isn't the whole error, since tunnelling, other paths, anharmonic motion and the other atoms' entropy are left out. None is given where a barrier is too low for the theory, or from a molecule that the method binds by under 3kT. They haven't been checked against measurements, and aren't rates of growth or etching.", "tables": [{"of": "From the surface before the step over the saddle.", "rates": [{"celsius": 100, "log10_per_second": {"r²SCAN+rVV10": -10.3, "CCSD(T) on a cluster": -13.5, "HSE06-D3(BJ)": -12.1, "rev-vdW-DF2": -11.0, "RPBE": -11.7, "ωB97M-V": -13.2}, "spread_in_decades": 3.2}, {"celsius": 200, "log10_per_second": {"r²SCAN+rVV10": -5.5, "CCSD(T) on a cluster": -8.0, "HSE06-D3(BJ)": -7.0, "rev-vdW-DF2": -6.1, "RPBE": -6.7, "ωB97M-V": -7.8}, "spread_in_decades": 2.5}, {"celsius": 300, "log10_per_second": {"r²SCAN+rVV10": -2.4, "CCSD(T) on a cluster": -4.5, "HSE06-D3(BJ)": -3.6, "rev-vdW-DF2": -2.8, "RPBE": -3.3, "ωB97M-V": -4.3}, "spread_in_decades": 2.1}, {"celsius": 400, "log10_per_second": {"r²SCAN+rVV10": -0.2, "CCSD(T) on a cluster": -2.0, "HSE06-D3(BJ)": -1.2, "rev-vdW-DF2": -0.6, "RPBE": -1.0, "ωB97M-V": -1.8}, "spread_in_decades": 1.8}]}, {"of": "Backwards from the path's end over the saddle. The molecule can desorb instead, so this doesn't rank gases by how readily they react.", "rates": [{"celsius": 100, "log10_per_second": {"r²SCAN+rVV10": -2.0, "CCSD(T) on a cluster": -4.5, "HSE06-D3(BJ)": -1.9, "rev-vdW-DF2": -1.2, "RPBE": null, "ωB97M-V": -3.8}, "spread_in_decades": 3.3}, {"celsius": 200, "log10_per_second": {"r²SCAN+rVV10": 1.0, "CCSD(T) on a cluster": -1.0, "HSE06-D3(BJ)": 1.1, "rev-vdW-DF2": 1.7, "RPBE": null, "ωB97M-V": -0.4}, "spread_in_decades": 2.7}, {"celsius": 300, "log10_per_second": {"r²SCAN+rVV10": 3.0, "CCSD(T) on a cluster": 1.4, "HSE06-D3(BJ)": 3.1, "rev-vdW-DF2": 3.5, "RPBE": null, "ωB97M-V": 1.8}, "spread_in_decades": 2.1}, {"celsius": 400, "log10_per_second": {"r²SCAN+rVV10": 4.4, "CCSD(T) on a cluster": 3.0, "HSE06-D3(BJ)": 4.5, "rev-vdW-DF2": 4.8, "RPBE": null, "ωB97M-V": 3.4}, "spread_in_decades": 1.8}]}]}, "notes": ["A separate search over sites and conformers found no product of this equation alone that lies more than 0.05 eV below this path's."], "states": {"about": "All of these are r²SCAN+rVV10's, unless a key names another method. An atom's number is its place in the cell, and a bonded neighbour is any atom within about 1.3 times the sum of the covalent radii, which at a saddle can be a mere contact. Energies count from the surface before the step, with any arriving gas far away. An imaginary wavenumber is from DFT's curvature along a direction that the optimiser's model gave, so its size is a lower limit. A slab's gap and edges are those of the whole thin slab at its k-points, surface states and underside included, so they aren't the material's own. Where a molecule has no bound empty level, its LUMO is a state of its box. The dipole is the whole cell's, and is positive where its positive end is on top.", "in_order": [{"state": "the surface before the step", "is": "a minimum", "energy_eV": 0.0, "lengths_Å": {"H99–C102": 5.18, "Ga100–O98": 4.43, "O98–H99": 0.97, "Ga100–C102": 1.93}, "bonded_neighbours_Å": {"O98": "H99 0.97, Si79 1.62", "H99": "O98 0.97", "Ga100": "O97 1.79, O96 1.80, C102 1.93", "C102": "H106 1.09, H107 1.09, C101 1.53, Ga100 1.93"}, "bader_charges_e": {"O98": -1.47, "H99": 0.63, "Ga100": 1.64, "C102": -0.34}, "gap_eV": {"r²SCAN+rVV10": 5.84, "HSE06-D3(BJ)": 6.71}, "band_edges_from_the_vacuum_eV": {"r²SCAN+rVV10": {"highest_filled": -7.57, "lowest_empty": -1.73}, "HSE06-D3(BJ)": {"highest_filled": -8.21, "lowest_empty": -1.5}}, "dipole_e_Å": -0.28}, {"state": "the path's start", "is": "a minimum", "energy_eV": 0.23, "lengths_Å": {"H99–C102": 3.68, "Ga100–O98": 3.06, "O98–H99": 0.96, "Ga100–C102": 1.93}}, {"state": "the saddle", "is": "a saddle", "energy_eV": 1.8, "lengths_Å": {"H99–C102": 1.39, "Ga100–O98": 2.05, "O98–H99": 1.29, "Ga100–C102": 2.1}, "angles_deg": {"O98–H99–C102": 161, "Ga100–C102–H99": 58, "H99–O98–Ga100": 61, "C102–Ga100–O98": 79}, "imaginary_wavenumber_per_cm": 1325, "bonded_neighbours_Å": {"O98": "Si79 1.64, Ga100 2.05", "H99": "C102 1.39, Ga100 1.82", "Ga100": "O96 1.76, O97 1.79, O98 2.05, H99 1.82, C102 2.10", "C102": "H107 1.10, H106 1.10, H99 1.39, C101 1.53, Ga100 2.10"}, "bader_charges_e": {"O98": -1.48, "H99": 0.45, "Ga100": 1.89, "C102": -0.47}, "gap_eV": {"r²SCAN+rVV10": 5.44, "HSE06-D3(BJ)": 6.55}, "dipole_e_Å": 0.12}, {"state": "the path's end", "is": "a minimum", "energy_eV": 0.62, "lengths_Å": {"H99–C102": 1.1, "Ga100–O98": 1.81, "O98–H99": 2.61, "Ga100–C102": 2.57}, "bonded_neighbours_Å": {"O98": "Si79 1.63, Ga100 1.81", "H99": "C102 1.10", "Ga100": "O96 1.77, O97 1.79, O98 1.81", "C102": "H107 1.09, H99 1.10, H106 1.11, C101 1.52"}, "bader_charges_e": {"O98": -1.49, "H99": 0.0, "Ga100": 1.95, "C102": 0.0}, "gap_eV": {"r²SCAN+rVV10": 5.28, "HSE06-D3(BJ)": 6.55}, "dipole_e_Å": 0.09}, {"state": "the surface after the step", "is": "a minimum", "lengths_Å": {"Ga100–O98": 1.79}, "bonded_neighbours_Å": {"O98": "Si79 1.65, Ga100 1.79", "Ga100": "O96 1.76, O97 1.77, O98 1.79"}, "bader_charges_e": {"O98": -1.46, "Ga100": 1.95}, "gap_eV": {"r²SCAN+rVV10": 4.97, "HSE06-D3(BJ)": 6.24}, "band_edges_from_the_vacuum_eV": {"r²SCAN+rVV10": {"highest_filled": -7.81, "lowest_empty": -2.85}, "HSE06-D3(BJ)": {"highest_filled": -8.73, "lowest_empty": -2.49}}, "dipole_e_Å": -0.34}, {"state": "the leaving gas", "is": "a molecule of C₂H₆", "lengths_Å": {"H99–C102": 1.09}, "bonded_neighbours_Å": {"H99": "C102 1.09", "C102": "H106 1.09, H107 1.09, H99 1.09, C101 1.52"}, "bader_charges_e": {"H99": -0.02, "C102": 0.06}, "homo_lumo_gap_eV": {"r²SCAN+rVV10": 8.37, "HSE06-D3(BJ)": 8.77}}]}, "structures": {"about": "Positions in Å of the reacting groups and the atoms that hold them, with the vacuum along +z. The slab is periodic in its plane, so two bonded atoms may be printed a cell apart. The minima and saddles are r²SCAN+rVV10's.", "the path's start": "Si79 11.17 6.55 14.83; O96 8.01 5.18 15.62; O97 7.74 2.52 16.25; O98 11.17 5.23 15.81; H99 11.96 4.68 15.82; Ga100 8.55 4.02 16.81; C101 10.39 2.89 18.72; C102 9.49 4.11 18.49; H103 11.16 2.81 17.95; H104 10.88 2.95 19.69; H105 9.82 1.96 18.69; H106 8.73 4.18 19.28; H107 10.06 5.04 18.50", "the saddle": "Si79 11.10 6.52 14.78; O96 7.97 5.48 15.79; O97 8.29 2.68 16.00; O98 10.91 5.13 15.64; H99 10.72 4.84 16.88; Ga100 9.15 4.24 16.18; C101 10.77 2.94 18.42; C102 10.16 4.29 18.03; H103 11.75 2.82 17.97; H104 10.87 2.86 19.50; H105 10.15 2.12 18.07; H106 9.17 4.44 18.47; H107 10.72 5.13 18.47", "the path's end": "Si79 11.08 6.49 14.76; O96 7.99 5.50 15.80; O97 8.40 2.72 15.89; O98 10.87 5.07 15.55; H99 10.53 3.32 17.46; Ga100 9.27 4.28 15.88; C101 9.32 2.64 19.11; C102 9.97 3.75 18.30; H103 10.07 1.94 19.47; H104 8.79 3.05 19.98; H105 8.60 2.09 18.50; H106 9.20 4.49 18.00; H107 10.70 4.34 18.86"}, "notes_on_the_results": {"doubts": ["The step draws O97 and O98, which are to hold Ga100, from 4.7 to 3.4 Å apart. Its energies include any strain of that, and may be far lower at a closer pair."]}, "run_times": ["search for the lowest product with the learned potential PET-MAD and D3(BJ), 3 runs (107 to 123 atoms): 304 to 782 s each on 16 vCPUs (AMD EPYC).", "first guesses at the step's saddles with the learned potential PET-MAD and D3(BJ), 3 runs (107 to 123 atoms): 508 to 984 s each on 16 vCPUs (AMD EPYC, Intel Xeon).", "relaxations with a learned potential, and not DFT, 3 runs (99 to 115 atoms): 15 to 67 s each on one shared H100.", "checks of the proposed structures with the learned potential PET-MAD and D3(BJ), 4 runs (107 to 123 atoms): 61 to 139 s each on 8 vCPUs (AMD EPYC).", "r²SCAN+rVV10 relaxation in our DFT code, with the learned potential PET-MAD choosing the steps, 15 runs (99 to 115 atoms): 30 to 158 s each on 16 vCPUs (AMD EPYC, AMD EPYC 9755, Intel Xeon).", "r²SCAN+rVV10 single point in our DFT code, with a search for lower electronic states, 18 runs (99 to 115 atoms): 40 to 129 s each on 16 vCPUs (AMD EPYC, Intel Xeon).", "r²SCAN+rVV10 relaxation of a molecule in our DFT code, with the learned potential PET-MAD choosing the steps, 3 runs (8 to 22 atoms): 23 to 37 s each on 8 vCPUs (AMD EPYC, Intel Xeon).", "r²SCAN+rVV10 single point of a molecule in our DFT code, with a search for lower electronic states, 3 runs (8 to 22 atoms): 26 to 35 s each on 8 vCPUs (AMD EPYC, Intel Xeon).", "search for the step's paths with the learned potential PET-MAD and D3(BJ) (107 atoms): 3,640 s on 16 vCPUs (AMD EPYC).", "searches for saddles and their ends with a learned potential, and not DFT, 3 runs (107 atoms): 41 to 79 s each on one shared H100.", "turning groups about their bonds, with no energies: 2 s on 4 vCPUs (AMD EPYC).", "r²SCAN+rVV10 search for saddles and their ends in our DFT code, with the learned potential PET-MAD choosing the steps (107 atoms): 868 s on 16 vCPUs (Intel Xeon).", "rev-vdW-DF2 single point of a molecule in our DFT code, with a search for lower electronic states (8 atoms): 22 s on 8 vCPUs (Intel Xeon).", "RPBE single point of a molecule in our DFT code, with a search for lower electronic states (8 atoms): 13 s on 8 vCPUs (AMD EPYC).", "HSE06-D3(BJ) single point of a molecule in our DFT code, with a search for lower electronic states (8 atoms): 21 s on 8 vCPUs (AMD EPYC).", "ωB97M-V single point of a molecule in our DFT code, with a search for lower electronic states (8 atoms): 64 s on 8 vCPUs (AMD EPYC).", "rev-vdW-DF2 single point in our DFT code, with a search for lower electronic states (107 atoms): 85 s on 16 vCPUs (Intel Xeon).", "RPBE single point in our DFT code, with a search for lower electronic states (107 atoms): 49 s on 16 vCPUs (AMD EPYC).", "HSE06-D3(BJ) single point in our DFT code, with a search for lower electronic states (107 atoms): 144 s on 16 vCPUs (AMD EPYC).", "ωB97M-V single point in our DFT code, with a search for lower electronic states (107 atoms): 419 s on 16 vCPUs (AMD EPYC).", "rev-vdW-DF2 single points on 3 structures in our DFT code, with a search for lower electronic states (107 atoms): 337 s on 16 vCPUs (Intel Xeon).", "RPBE single points on 3 structures in our DFT code, with a search for lower electronic states (107 atoms): 124 s on 16 vCPUs (Intel Xeon).", "HSE06-D3(BJ) single points on 3 structures in our DFT code, with a search for lower electronic states (107 atoms): 531 s on 16 vCPUs (AMD EPYC).", "ωB97M-V single points on 3 structures in our DFT code, with a search for lower electronic states (107 atoms): 2,684 s on 16 vCPUs (Intel Xeon).", "r²SCAN+rVV10 force constants by finite differences in our DFT code, 4 runs (99 to 107 atoms): 285 to 1,055 s each on 16 vCPUs (AMD EPYC, Intel Xeon).", "r²SCAN+rVV10 force constants by finite differences in our DFT code (8 atoms): 139 s on 8 vCPUs (AMD EPYC).", "single points of a molecule or a capped cluster in HSE06-D3(BJ), ωB97M-V, r²SCAN+rVV10, in a triple-zeta basis, in our DFT code, 5 runs (8 to 18 atoms): 6 to 11 s each on 8 vCPUs (AMD EPYC).", "CCSD(T) of a molecule or a capped cluster in a triple-zeta basis, with MP2 in a quadruple-zeta one, in our DFT code, 4 runs (10 to 18 atoms): 36 to 179 s each on 16 vCPUs (AMD EPYC, Intel Xeon).", "CCSD(T) of a molecule or a capped cluster in a triple-zeta basis, with MP2 in a quadruple-zeta one, in our DFT code (8 atoms): 7 s on 8 vCPUs (Intel Xeon)."]}